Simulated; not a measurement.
{"step": "cyclo[CH2CH2CH2CH2CH]* → cyclo[CH2CH2CH2CHCH]* + H*", "face": "C49-TiSi₂(021)", "about": "Part of a network of reactions for the thermal atomic layer deposition of TiSi2 on itself. The slab was cut from the crystal at rev-vdW-DF2's lattice (a = 3.537, b = 13.585, c = 3.572 Å), and is 8.6 Å thick, with its lowest 56% of atoms held and Si outermost. In rev-vdW-DF2 it had the lowest surface energy, by only 0.1%, of 34 endings of 9 low-index faces that aren't polar, each in its smallest cell, at chemical potentials midway between those of the film's equilibria with its two neighbouring solids. In rev-vdW-DF2's tests of this slab with Cl, CO and an adatom, a finer k-mesh than the energies' moved an energy of adsorption by up to 0.010 eV (0.7%), a wider cell (where the site was the same) by 0.01 eV (0.8%), and more held layers by 0.04 eV (3.3%), where the percentages are of those energies' mean size. By rev-vdW-DF2's static energies this ending would take up more Si even at the film's Si-poor limit, so a lone fragment here binds to a face that would probably be partly covered. The solid TiSi2 of a cycle's reactions is the usual form, against which this one's static energy is -0.015 eV an atom in rev-vdW-DF2. The film is taken to be this form of the crystal, though it may grow in another, or be amorphous.", "method": "Plane-wave PAW DFT in our DFT code. rev-vdW-DF2 made the structures and vibrations, from starts that learned potentials proposed, and r²SCAN+rVV10, optB88-vdW and RPBE are single points on those structures. optB88-vdW is close kin to rev-vdW-DF2, so their agreement shows little, and RPBE has no dispersion, so it binds large fragments too weakly. A star marks what is adsorbed. Each fragment is alone in its cell on a clean face, where a film that grows is crowded and rough. Energies are electronic, with no zero-point energy unless they say so. The slab is Ti30Si60, with its lowest 50 atoms held, in a cell of 1.36 nm² by 27.5 Å, with a dipole correction. Its k-mesh is 2×2 shifted for structures and 3×3 for energies, which are extrapolated from a Gaussian smearing of 0.2 eV. Each energy had a search for lower electronic states. rev-vdW-DF2's also tested for a magnet, and the other methods have spin only where it found one. Wavenumbers are with the slab held still, so by the reduced mass the stretch of a bond to one of its atoms is too low, by up to about half where that atom is much the lighter. Reactants and products are each at their lowest found, and apart, from runs that aren't among those timed here. Atoms count as bonded within 1.22 times the sum of their covalent radii plus 0.1 Å, and hollows of different stacking aren't told apart.", "search": "The learned potential PET-MAD began 18 scans and 40 guesses with the bonds half made, and refined the lowest, which it also tried at 24 other places. Another learned potential climbed from 32 copies of the lowest tops. DFT tried 4 of the lowest paths, and a lower one may exist. Moves between sites and conformers are taken to be faster than the step. One calculator jumped between all these structures, which is the likely cause of any warning on its trajectory's energy.", "known_errors": ["Against 15 barriers of small molecules on Ru, Rh, Ir and NiAl, derived from measurements (three are those of functionals that match molecular beams, one of them RPBE), the mean absolute error was 0.41 eV (46% of the mean size) in rev-vdW-DF2, 0.50 (55%) in r²SCAN+rVV10, 0.35 (39%) in optB88-vdW and 0.16 (18%) in RPBE. On average rev-vdW-DF2 put the 7 from the gas 0.56 eV (77%) too low, the 5 splittings on the surface 0.29 eV (31%) too low and the 3 recombinations 0.28 eV (22%) too high. In rev-vdW-DF2, 29 differences between them of over 0.2 eV (0.87 on average) were 58% off, and 86% had the right sign. So rev-vdW-DF2 missed our pass mark (0.2 eV and 25%, with differences under 50% off and 85% right in sign). RPBE met it. Trends between faces are barely tested. No measured case had a halogen, a precursor or a large ligand, or was on Mo or a silicide.", "A random 162 steps were searched again on PET-MAD alone, about three times as hard and from another seed. In rev-vdW-DF2 its top was over 0.1 eV lower (about 14% of a typical barrier) in 24, and that much higher in 11. Only 10 of the lower ones were converged saddles that lead to the products, and those were at most 0.5 eV lower.", "As a test of the program alone, VASP made r²SCAN+rVV10 single points on the same structures for 1099 steps of smaller fragments without spin. Its barriers differed from our DFT code's by a mean 0.004 eV (0.6% of their mean size), and by at most 0.03."], "outcome": "The top is a saddle that was converged on DFT's forces, with a negative curvature along its mode. DFT relaxations from its two sides gave the structures before and after it. Those could stop at 0.05 eV/Å, so either may be a shelf and no true minimum.", "top_above_the_reactants_eV": {"rev-vdW-DF2": 1.45, "r²SCAN+rVV10": 1.56, "optB88-vdW": 1.49, "RPBE": 1.65, "range": "0.20 eV, 13% of their mean size (0.11 eV without RPBE)"}, "reaction_energy_eV": {"rev-vdW-DF2": 0.15, "r²SCAN+rVV10": 0.06, "optB88-vdW": 0.2, "RPBE": 0.28, "range": "0.22 eV, 128% of their mean size (0.14 eV without RPBE)", "signs": "agree"}, "rates": {"about": "By transition-state theory, at kT/h over the highest in free energy of the top and the two sides, with no tunnelling, diffusion or count of equivalent paths. Where two fragments meet, a constant is per site, and is to be multiplied by both coverages. The adsorbate's atoms vibrate harmonically on a rigid slab, with imaginary modes and those under 50 cm⁻¹ raised to that, which understates the entropy of what is loosely bound.", "°C": [200, 300, 400], "forward": {"rev-vdW-DF2_zero_point_change_to_the_top_eV": -0.18, "rev-vdW-DF2_prefactor_over_the_top_at_300_°C_per_s": "1.4e+12", "log10_rate_constant_per_s": {"rev-vdW-DF2": [-1.4, 1.0, 2.7], "r²SCAN+rVV10": [-2.6, 0.0, 1.9], "optB88-vdW": [-1.8, 0.7, 2.5], "RPBE": [-3.5, -0.8, 1.2], "range": [2.1, 1.8, 1.5], "range_without_RPBE": [1.2, 1.0, 0.8]}}, "backward": {"rev-vdW-DF2_zero_point_change_to_the_top_eV": -0.05, "rev-vdW-DF2_prefactor_over_the_top_at_300_°C_per_s": "9.6e+12", "log10_rate_constant_per_s": {"rev-vdW-DF2": [-0.3, 2.1, 3.7], "r²SCAN+rVV10": [-2.5, 0.3, 2.2], "optB88-vdW": [-0.3, 2.1, 3.8], "RPBE": [-1.1, 1.4, 3.2], "range": [2.2, 1.8, 1.6], "range_without_RPBE": [2.2, 1.8, 1.6]}}}, "in_rev-vdW-DF2": {"apart": {"cyclo[CH2CH2CH2CH2CH]*": "C to 1 Si; H to 1 Ti", "cyclo[CH2CH2CH2CHCH]*": "C to 1 Si (×2)", "H*": "H to 1 Si"}, "along_the_path": {"before": {"eV_against_the_top_on_the_structures_mesh": -1.29, "parting_C3–H4_Å": 1.12, "bonded": "C to 1 Si"}, "top": {"eV_against_the_top_on_the_structures_mesh": 0.0, "parting_C3–H4_Å": 1.85, "bonded": "C to 1 Si; C to 1 Ti; H to 1 Si and 1 Ti"}, "after": {"eV_against_the_top_on_the_structures_mesh": -0.11, "parting_C3–H4_Å": 2.38, "bonded": "C to 1 Si; C to 1 Ti; H to 1 Si and 2 Ti"}}, "at_the_top": {"bonds_to_the_slab_Å": {"C1–Si(s)": [1.9], "C3–Ti(s)": [2.37], "H4–Si(s)": [1.67], "H4–Ti(s)": [1.9]}, "own_bonds_Å": {"C1–C3": 1.54, "C3–C6": 1.54, "C6–C9": 1.53, "C1–C12": 1.55, "C9–C12": 1.54}, "bader_charge_e": -1.37, "bader_charges_e": {"C1": -0.64, "C3": -0.3, "C6": 0.03, "C9": 0.04, "C12": 0.04}, "work_function_eV": {"clean": 4.95, "with_it": 4.58}, "d_band_centre_of_the_bonded_atoms_when_clean_eV": 1.01, "largest_move_of_a_slab_atom_Å": 0.31, "wavenumbers_cm-1": "433i 65 72 114 175 218 256 304 463 564 668 774 838 857 885 898 903 947 987 996 1040 1049 1133 1156 1180 1219 1243 1274 1280 1284 1327 1417 1431 1442 2857 2900 2913 2918 2935 2967 2986 2991", "structure_Å": "C1 0.00 0.00 1.43; H2 -0.85 0.67 1.68; C3 1.31 0.80 1.38; H4 2.87 0.84 0.39; H5 1.13 1.86 1.66; C6 2.24 0.13 2.40; H7 2.84 -0.68 1.92; H8 2.95 0.83 2.85; C9 1.28 -0.52 3.41; H10 1.77 -1.29 4.03; H11 0.86 0.25 4.08; C12 0.17 -1.09 2.51; H13 -0.76 -1.31 3.04; H14 0.52 -2.04 2.06; Si(s) -0.32 -0.57 -0.35; Ti(s) 1.61 1.56 -0.84; Si(s) 4.16 1.83 -0.01"}}, "run_times": ["a search for a fragment's poses with the learned potential PET-MAD (104 atoms): 772 s on 16 vCPUs (AMD EPYC).", "a search for a step's saddles with the learned potential PET-MAD (104 atoms): 715 s on 16 vCPUs (AMD EPYC).", "rev-vdW-DF2 search for a saddle and its ends in our DFT code, with the learned potential PET-MAD choosing the steps, 2 runs (104 atoms): 755 to 1,348 s each on 16 vCPUs (AMD EPYC, Intel Xeon).", "rev-vdW-DF2 relaxation of a slab in our DFT code (90 atoms): 52 s on 16 vCPUs (Intel Xeon).", "rev-vdW-DF2 single point on a slab in our DFT code, with a search for lower electronic states, 3 runs (90 to 104 atoms): 22 to 1,228 s each on 16 vCPUs (AMD EPYC, Intel Xeon).", "r²SCAN+rVV10 single point on a slab in our DFT code, with a search for lower electronic states, 2 runs (90 to 104 atoms): 124 to 326 s each on 16 vCPUs (AMD EPYC, Intel Xeon).", "optB88-vdW single point on a slab in our DFT code, with a search for lower electronic states, 2 runs (90 to 104 atoms): 68 to 75 s each on 16 vCPUs (AMD EPYC, Intel Xeon).", "RPBE single point on a slab in our DFT code, with a search for lower electronic states, 2 runs (90 to 104 atoms): 38 to 240 s each on 16 vCPUs (AMD EPYC, Intel Xeon).", "searches for saddles and their ends with a learned potential, and not DFT (104 atoms): 19 s on one shared H100.", "rev-vdW-DF2 force constants of an adsorbate by finite differences in our DFT code, 3 runs (104 atoms): 412 to 1,277 s each on 16 vCPUs (AMD EPYC, Intel Xeon)."]}